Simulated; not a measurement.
{"formula": "Y2Rh3Cu", "space_group": "R-3m", "property": "orbital make-up of the electronic states", "method": {"name": "r²SCAN, with Löwdin's projections of the states", "program": "our DFT code", "known_error": "In our tests on 61 crystals, our DFT code and VASP agreed within 0.05 eV on a centre and 1 point on a share nine times in ten, but another choice of orbitals often changes a share by 10 to 60% of itself, and typically moves a centre by 0.1 eV, or by 0.3 for an early metal's d and 0.7 for a metal's p."}, "notes": ["Our DFT code projects the states on free atoms' orbitals, made orthogonal by Löwdin's method, and our own script averages over energy, so counts and shares are approximate.", "A shell's centre is the mean energy of the middle 80% of its filled states, over all its element's atoms, and its marks are the means around their 10% and 90% points. Its count includes its share of the bonds, so a formally empty shell has one too.", "Energies are from the Fermi level, and states are counted down to −12 eV, or −17 for Y 4d. A shell may have gaps between its marks, so its centre is a mean and needn't be a level. Weight in a distant band can pull a mark far out, and the centre too.", "Densities of states are of both spins, and are converged to about 5%, except beside narrow peaks and in dips. Those at the Fermi level are averaged over about 0.1 eV, so beside a steep edge they take in its tail.", "The rest of the states lies in shells that aren't named, such as most elements' outer s, or in no orbital, as between the atoms. Most metals' empty p shells aren't projected on, so their neighbours' counts and shares take in part of that weight.", "The d shell of Y is wide enough to take in part of the neighbours' states, so its weight in the filled states and at the Fermi level can be too high."], "values": {"filled_shells": {"Y 4d": {"electrons_per_atom": 2.1, "centre_eV": -2.56, "lower_mark_eV": -4.4, "upper_mark_eV": -0.5}, "Rh 4d": {"electrons_per_atom": 8.4, "centre_eV": -2.47, "lower_mark_eV": -4.2, "upper_mark_eV": -0.7}, "Cu 3d": {"electrons_per_atom": 9.6, "centre_eV": -3.14, "lower_mark_eV": -4.2, "upper_mark_eV": -1.6}}, "states_at_the_fermi_level_per_eV_per_atom": 0.76, "mean_states_per_eV_per_atom_in_ranges_from_the_fermi_level": {"−1.5 to 0 eV": 1.02, "−0.3 to 0 eV": 0.68, "0 to 0.3 eV": 0.73, "0 to 1.5 eV": 0.55}, "shares_at_the_fermi_level_percent": {"Rh 4d": 51, "Y 4d": 25, "Cu 3d": 8, "the rest": 17}, "states_at_the_fermi_level_per_eV_per_atom_of_its_element": {"Y 4d": 0.56, "Rh 4d": 0.77, "Cu 3d": 0.35}}, "structure": {"cell": {"a": 5.406, "c": 12.239}, "sites": [["Y", "6c", 0, 0, 0.372], ["Rh", "9d", 0.5, 0, 0.5], ["Cu", "3a", 0, 0, 0]], "relaxed_in": "r²SCAN", "starting_structure": "a calculated one from the Alexandria database"}, "ground_state": {"method": "r²SCAN", "program": "our DFT code", "energy_above_hull_meV_per_atom": 24, "magnetic_order": "none"}, "notes_on_the_results": {"notes": ["Within 1.5 eV of the Fermi level the density of states, per eV and atom and averaged over about 0.1 eV, is highest (1.74) at −1.35 eV. Within 1.5 eV of the Fermi level it is lowest (0.38) at +0.45 eV."]}, "run_times": {"this_property": ["Our DFT code, r²SCAN single point with density of states (6 atoms, 8×8×8 k-mesh, 15×15×15 k-mesh for the density of states): 12 s on 16 vCPUs (AMD EPYC)."]}}